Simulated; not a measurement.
{"formula": "Ni2Al3", "space_group": "P-3m1", "property": "pair of antisites", "of": {"defect": "Al and Ni on each other's sites", "charge": 0}, "method": {"name": "r²SCAN supercell, relaxed in a fixed cell", "program": "dft", "known_error": "It wasn't checked against measurement; in seven tests a larger cell changed it by up to 0.34 eV, and may change it by more where the two atoms aren't neighbours or leave their sites."}, "notes": ["Two nearby atoms of unlike elements, from among Al and Ni, were exchanged in a supercell of 60 atoms that repeats every 9.4 Å, and all atoms were relaxed in the fixed cell.", "An element's sites are numbered in the order in which the structure lists them."], "values": {"energy_to_exchange_two_nearby_atoms_eV": 2.57}, "structure": {"cell": {"a": 4.007, "c": 4.861}, "sites": [["Ni", "2d", "1/3", "2/3", 0.1463], ["Al", "1a", 0, 0, 0], ["Al", "2d", "1/3", "2/3", 0.6483]], "relaxed_in": "r²SCAN", "starting_structure": "a calculated one from the Materials Project"}, "ground_state": {"method": "r²SCAN", "program": "dft", "energy_above_hull_meV_per_atom": 0, "magnetic_order": "none"}, "notes_on_the_results": {"notes": ["The cheapest pair is Al2–Ni (2.42 Å), whose exchange takes 2.57 eV.", "The mean distance to the atoms that were nearest to each site goes from 2.48 to 2.51 Å with Ni on Al2's site and from 2.46 to 2.59 Å with Al on Ni's site.", "A learned potential (PET-OMat) gave DFT its first guesses, and found no other low minimum by pushing the atoms around this pair, leaving aside any in which it goes back. Also relaxed: Al2–Ni (2.44 Å), 0.02 eV higher; Al2–Ni (2.52 Å), 0.16 eV higher; Al1–Ni (2.42 Å), 0.36 eV higher."]}, "run_times": {"this_property": ["The learned potential PET-OMat, relaxations of a supercell with an antisite pair (60 atoms, 4 defect positions): 24 s on 16 vCPUs (Intel Xeon).", "r²SCAN relaxation in a fixed cell, 5 runs (60 atoms, 3×3×3 k-mesh, 4 steps): 91 s to 8.1 min each on 16 vCPUs, summing to 18 min.", "r²SCAN single point, 10 runs (60 atoms): from 2.1 min (3×3×3 k-mesh, spin-polarised) to 5.1 min (196 k-points) on 16 vCPUs, summing to 36 min.", "r²SCAN single point, 2 runs (5 atoms): 3 s (324 k-points) and 13 s (2,352 k-points) on 4 vCPUs (AMD EPYC).", "Together these used 14 vCPU-hours.", "Its runs, timed or not, include those on the perfect crystal."]}}